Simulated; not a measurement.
{"formula": "Zn3Al", "space_group": "P4/mmm", "property": "Bader charges", "method": {"name": "r²SCAN, with Bader's analysis of the density", "program": "our DFT code", "known_error": "In our tests on over 100 crystals, our DFT code's and VASP's mean charges of an element differed by 0.01 e in the median, and by about 0.3 e at most, in perchlorates, where our DFT code's match a calculation with all the electrons."}, "notes": ["Sites are numbered by element in the order of the structure's list, and are given only where an element's atoms differ by 0.05 e or more.", "A Bader charge is not an oxidation state: in a salt it's usually smaller, and in an alloy it also counts how the atoms share the space.", "Our own script averages the atoms' charges, and gives any maximum of the density on a bond between two like atoms of a non-metal or metalloid to those atoms.", "Electrons between the atoms, as in an electride, count as an atom's unless the density has a maximum there."], "structure": {"cell": {"a": 2.76, "c": 7.792}, "sites": [["Zn", "1a", 0, 0, 0], ["Zn", "2h", 0.5, 0.5, 0.2443], ["Al", "1b", 0, 0, 0.5]], "relaxed_in": "r²SCAN", "starting_structure": "a calculated one from the Alexandria database"}, "values": {"mean_charges_e": {"Zn": -0.15, "Al": 0.44}, "charges_of_unlike_sites_e": {"Zn1": 0.0, "Zn2": -0.22}, "mean_basin_volumes_Å3": {"Zn": 15.1, "Al": 13.9}}, "ground_state": {"method": "r²SCAN", "program": "our DFT code", "energy_above_hull_meV_per_atom": 36, "magnetic_order": "none"}, "run_times": {"this_property": ["Our DFT code, r²SCAN single point with Bader charges (4 atoms, 3,468 k-points): 22 s on 4 vCPUs (Intel Xeon)."]}}